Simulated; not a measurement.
{"step": "MoO2Br2* → MoO2Br* + Br*", "covered_by": "B*, 26 in the cell, or 23.2 a nm²", "face": "Mo(110)", "about": "Part of a network of reactions for the thermal atomic layer deposition of Mo on itself. The slab was cut from the crystal at rev-vdW-DF2's lattice (a = 3.149 Å), and is 6.7 Å thick, with its lowest 50% of atoms held. In rev-vdW-DF2's tests of this slab with Cl, CO and an adatom, a finer k-mesh than the energies' moved an energy of adsorption by up to 0.03 eV (1.5%), a wider cell (where the site was the same) by 0.02 eV (0.8%), and more held layers by 0.02 eV (0.9%), where the percentages are of those energies' mean size. ", "method": "Plane-wave PAW DFT in our DFT code. rev-vdW-DF2 made the structures and vibrations, from starts that learned potentials proposed, and r²SCAN+rVV10, optB88-vdW and RPBE are single points on those structures. optB88-vdW is close kin to rev-vdW-DF2, so their agreement shows little. RPBE has no dispersion, so it binds large fragments too weakly, to the slab and to each other. A star marks what is adsorbed. Energies are electronic, with no zero-point energy unless they say so. PET-MAD ran with D3 dispersion. The slab is Mo64, with its lowest 32 atoms held, in a cell of 1.12 nm² by 27.5 Å, with a dipole correction. Its k-mesh is 2×2 shifted for structures and 3×3 for energies, which are extrapolated from a Gaussian smearing of 0.2 eV. Each energy had a search for lower electronic states. rev-vdW-DF2's also tested for a magnet, and the other methods have spin only where it found one. In a bond or a structure the slab's atoms are marked (s) and the layer's (l), and z is from the slab's highest atom under the layer alone. Atoms count as bonded within 1.22 times the sum of their covalent radii plus 0.1 Å, and hollows of different stacking aren't told apart. Wavenumbers are with the slab held still, so by the reduced mass the stretch of a bond to one of its atoms is too low, by up to about half where that atom is much the lighter. The layer is held still too, so the stretch of a heavy atom's bond to one of its light atoms can be several times too low. The layer serves as the surface. Its atoms stay near their places in the lowest arrangement found in which all touch the slab, and none of the slab's moves by over about 1.8 Å. Each energy is taken against that layer alone. Whatever the equation names is added to the whole layer. Whether such a layer would form, or last at a process's temperature, isn't tested here. Each reactant and product is at its lowest found, in a cell of its own with the whole layer. But MoO2Br2* was sought by landing the free molecule, so a lower form may lie behind a barrier. A path may pass through such a form, and the values still count from the given one.", "the_layer_alone_in_rev-vdW-DF2": {"copies_by_their_bonds": {"B to 3 Mo": 22, "B to 4 Mo": 4}, "contacts_of_bonding_length_between_copies": {"B–B": 40}}, "search": "The learned potential PET-MAD began 18 scans and 40 guesses with the bonds half made, and refined the lowest. Another search began from a low pose of MoO2Br2* that DFT had relaxed. DFT tried only the lowest few paths, and a lower one may exist. Moves between sites are taken to be faster than the step.", "known_errors": ["Against 15 barriers of small molecules on Ru, Rh, Ir and NiAl, derived from measurements (three are those of functionals that match molecular beams, one of them RPBE), the mean absolute error was 0.41 eV (46% of the mean size) in rev-vdW-DF2, 0.50 (55%) in r²SCAN+rVV10, 0.35 (39%) in optB88-vdW and 0.16 (18%) in RPBE. On average rev-vdW-DF2 put the 7 from the gas 0.56 eV (77%) too low, the 5 splittings on the surface 0.29 eV (31%) too low and the 3 recombinations 0.28 eV (22%) too high. In rev-vdW-DF2, 29 differences between them of over 0.2 eV (0.87 on average) were 58% off, and 86% had the right sign. So rev-vdW-DF2 missed our pass mark (0.2 eV and 25%, with differences under 50% off and 85% right in sign). RPBE met it. Trends between faces are barely tested. No measured case had a halogen, a precursor or a large ligand, or was on Mo or a silicide.", "In all 26 whole reactions that were checked against tabulated enthalpies (of metal halides, carbonyls and RuO₄), all four methods put the way from the gaseous precursor to the film too far uphill, by a mean 1.6 to 1.9 eV a molecule (47% to 57% of the mean size). Their spread doesn't show this error, and how it's shared among the steps is unknown.", "That check is of clean faces. Among spectators only two values were checked, water's binding among O on Ru and CO's barrier to burning among O on Rh (with 0.44 of a layer, against the measured 0.5), and the mean absolute error was 0.18 eV (20% of the mean size) in rev-vdW-DF2, 0.33 (37%) in r²SCAN+rVV10, 0.18 (21%) in optB88-vdW and 0.27 (30%) in RPBE. These are too few for a pass.", "A lower arrangement may exist. A fragment that is no step's reactant has seldom had such a start.", "Of 161 random states and tops on covered faces, a search twice as long from another seed found one lower by over 0.1 eV for 29 (18%), by 1.12 eV at most, and only a higher one for 25. It found one for 1 of the 2 that had none.", "In 14 random cases with no spin in the narrower cells, VASP's r²SCAN+rVV10 gave the saddles' heights over their two ends within 0.008 eV of this program's on average (1.0% of their mean size), and 0.04 eV at worst."], "outcome": "The top is a saddle that was converged on DFT's forces, with a negative curvature along its mode. DFT relaxations from its two sides gave the structures before and after it. Those could stop at 0.05 eV/Å, so either may be a shelf and no true minimum.", "top_above_the_reactants_eV": {"covered": {"rev-vdW-DF2": 0.04, "r²SCAN+rVV10": 0.07, "optB88-vdW": 0.07, "RPBE": 0.09, "range": "0.05 eV, of values near zero (0.03 eV without RPBE)"}, "clean": {"rev-vdW-DF2": 0.26, "r²SCAN+rVV10": 0.3, "optB88-vdW": 0.25, "RPBE": 0.23}}, "top_above_the_free_molecule_eV": {"covered": {"rev-vdW-DF2": -1.94, "r²SCAN+rVV10": -2.03, "optB88-vdW": -1.94, "RPBE": -0.35, "range": "1.68 eV, 107% of their mean size (0.09 eV without RPBE)", "signs": "agree"}, "clean": {"rev-vdW-DF2": -5.18, "r²SCAN+rVV10": -5.75, "optB88-vdW": -5.12, "RPBE": -3.07}}, "rise_of_the_top_from_the_clean_face_eV": {"rev-vdW-DF2": 3.24, "r²SCAN+rVV10": 3.72, "optB88-vdW": 3.18, "RPBE": 2.72, "range": "1.00 eV, 31% of their mean size (0.54 eV without RPBE)", "signs": "agree"}, "rates": {"about": "By transition-state theory, at kT/h over the highest in free energy of the top and the two sides, with no tunnelling, diffusion or count of equivalent paths. Where two fragments meet, a constant is per site, and is to be multiplied by both coverages. The adsorbate's atoms vibrate harmonically on a rigid slab, with imaginary modes and those under 50 cm⁻¹ raised to that, which understates the entropy of what is loosely bound. They leave out the layer's own vibrations and the entropy of its arrangements. The products apart have no energy here, so no rise to them is counted.", "°C": [200, 300, 400], "forward": {"rev-vdW-DF2_zero_point_change_to_the_top_eV": -0.01, "rev-vdW-DF2_prefactor_over_the_top_at_300_°C_per_s": "1.6e+12", "log10_rate_constant_per_s": {"rev-vdW-DF2": [11.9, 12.0, 12.0], "r²SCAN+rVV10": [11.5, 11.7, 11.8], "optB88-vdW": [11.6, 11.7, 11.8], "RPBE": [11.4, 11.5, 11.7], "range": [0.5, 0.5, 0.3], "range_without_RPBE": [0.4, 0.3, 0.2]}}, "from_the_gas": {"about": "Of an ideal gas that is trapped at every collision, and then either leaves or takes this step, on 15 sites a nm².", "collisions_per_site_and_s_at_10_Pa": [4800.0, 4300.0, 4000.0], "log10_chance_per_collision": {"rev-vdW-DF2": [0.0, 0.0, 0.0], "r²SCAN+rVV10": [0.0, 0.0, 0.0], "optB88-vdW": [0.0, 0.0, 0.0], "RPBE": [-3.0, -3.4, -3.7], "range": [3.0, 3.4, 3.7], "range_without_RPBE": [0.0, 0.0, 0.0]}}}, "in_rev-vdW-DF2": {"apart": {"MoO2Br2*": "Mo to 3 B; O to 2 B", "Br*": "Br to 1 B"}, "along_the_path": {"before": {"eV_against_the_top_on_the_structures_mesh": -0.06, "parting_Mo1–Br2_Å": 2.53, "bonded": "Mo to 3 B; O to 2 B"}, "top": {"eV_against_the_top_on_the_structures_mesh": 0.0, "parting_Mo1–Br2_Å": 2.67, "bonded": "Mo to 4 B; O to 2 B"}, "after": {"eV_against_the_top_on_the_structures_mesh": -0.37, "parting_Mo1–Br2_Å": 3.79, "bonded": "Mo to 6 B and 1 Mo; Br to 1 B; O to 2 B"}}, "at_the_top": {"bonds_to_the_slab_Å": {"Mo1–B(l)": [2.23, 2.42, 2.78, 2.82], "O4–B(l)": [1.47, 1.49]}, "own_bonds_Å": {"Mo1–Br2": 2.67, "Mo1–Br3": 2.49, "Mo1–O4": 2.21, "Mo1–O5": 1.67}, "bader_charge_e": -1.1, "bader_charges_e": {"Mo1": 1.81, "Br2": -0.33, "Br3": -0.4, "O4": -1.52, "O5": -0.66}, "work_function_eV": {"the_layer_alone": 5.95, "with_it": 6.21}, "wavenumbers_cm-1": "29 44 55 90 97 108 146 161 197 209 288 421 521 643 1000", "structure_Å": "Mo1 0.00 0.00 3.37; Br2 -2.50 0.92 3.52; Br3 0.58 2.01 4.72; O4 2.14 0.23 2.87; O5 -0.26 -1.27 4.41; B(l) 0.51 -1.50 1.55; B(l) 2.18 -0.78 1.76; B(l) -0.90 -0.51 1.40; B(l) -0.65 1.39 1.05; B(l) 2.33 1.15 1.74"}}, "doubts": ["Some of these results are doubtful; see the notes after them."], "notes_on_the_results": {"doubts": ["In MoO2Br2* one Mo–O bond is 2.19 Å, against another's 1.67, so that ligand has nearly left.", "On PET-MAD 97 of 112 starts of MoO2Br2* on the clean face broke up, so it may split as it lands. Its state is only the lowest that stayed whole.", "On a rigid slab the saddle has no imaginary mode, so its lowest one is left out of the rates."]}, "run_times": ["a search for a fragment's layers with the learned potential PET-MAD (90 atoms): 1,291 s on 16 vCPUs (AMD EPYC).", "anneals by molecular dynamics, and relaxations with a learned potential, and not DFT (90 atoms): 108 s on one shared H100.", "relaxations with a learned potential, and not DFT (90 atoms): 1 s on one shared H100.", "rev-vdW-DF2 relaxation of a slab in our DFT code, 5 runs (90 atoms): 45 to 67 s each on 16 vCPUs (AMD EPYC).", "rev-vdW-DF2 single point on a slab in our DFT code, with a search for lower electronic states, 4 runs (90 to 95 atoms): 60 to 748 s each on 16 vCPUs (AMD EPYC, Intel Xeon).", "a search for a fragment's poses with the learned potential PET-MAD (95 atoms): 925 s on 16 vCPUs (Intel Xeon).", "a search for a step's saddles with the learned potential PET-MAD, 2 runs (95 atoms): 1,073 to 1,463 s each on 16 vCPUs (AMD EPYC, Intel Xeon).", "rev-vdW-DF2 search for a saddle and its ends in our DFT code, with the learned potential PET-MAD choosing the steps, 2 runs (95 atoms): 1,507 to 1,523 s each on 16 vCPUs (Intel Xeon).", "r²SCAN+rVV10 single point on a slab in our DFT code, with a search for lower electronic states, 2 runs (90 to 95 atoms): 189 to 639 s each on 16 vCPUs (AMD EPYC, Intel Xeon).", "optB88-vdW single point on a slab in our DFT code, with a search for lower electronic states, 2 runs (90 to 95 atoms): 83 to 84 s each on 16 vCPUs (AMD EPYC, Intel Xeon).", "RPBE single point on a slab in our DFT code, with a search for lower electronic states, 2 runs (90 to 95 atoms): 106 to 122 s each on 16 vCPUs (AMD EPYC, Intel Xeon).", "rev-vdW-DF2 force constants of an adsorbate by finite differences in our DFT code (95 atoms): 551 s on 16 vCPUs (AMD EPYC)."]}